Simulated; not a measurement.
{"formula": "Ni2CoGa", "space_group": "I4/mmm", "property": "magnetic ground state among collinear orders", "method": {"name": "r²SCAN", "program": "dft", "known_error": "On metals of V to Ni other than oxides and halides in our tests, it told rightly whether a magnet has a net moment or is an antiferromagnet in 82 of 96, made strong magnets' net moments 14% too large on average, and gave moments to 13 of 22 that have no magnetic order. Its competing phases and elements may have used any of our builds. Put on one zero, their energies agreed within 0.13 meV per atom in nine of ten, but about one magnetic run in fifty ended in another state."}, "notes": ["The moments are spins alone, and a site's is that within a sphere whose radius is about 0.4 of its atom's shortest bond.", "Moments that are too large can reverse the polarisation's sign, as they do in iron.", "r²SCAN puts the magnetic metals Cr, Fe and Co too low in energy beside many of their compounds, so one that has been made can seem unstable, most of all where that element is among its competing phases.", "In our tests r²SCAN made most magnetic metals' net moments too large, a few by over half. A weak moment can be several times too large, and even a large one may not be real."], "caution": "Some of these results are doubtful; see the notes after them.", "structure": {"cell": {"a": 3.592, "c": 6.955}, "sites": [["Ni", "4d", 0, 0.5, 0.25], ["Co", "2a", 0, 0, 0], ["Ga", "2b", 0, 0, 0.5]], "relaxed_in": "r²SCAN", "starting_structure": "a calculated one from the Alexandria database"}, "values": {"magnetic_order": "ferromagnetic", "kind_of_order_is_decided_in_this_method": true, "net_moment_μB_per_formula_unit": 2.23, "magnetisation_T": 0.58, "site_moments_μB": {"Ni": 0.37, "Co": 1.7, "Ga": -0.04}, "spin_polarisation_at_fermi_level_percent": -17, "list_of_orders": [{"order": "parallel spins", "energy_meV_per_magnetic_atom": 0}, {"order": "spins opposed in half of the Co–Co pairs at 3.59 Å, 1/4 at 4.31 Å and none at 6.96 Å", "energy_meV_per_magnetic_atom": 80}, {"order": "spins opposed in 1/4 of the Co–Co pairs at 3.59 Å, 1/4 at 4.31 Å and half at 6.96 Å", "energy_meV_per_magnetic_atom": 83}, {"order": "spins opposed in all of the Co–Co pairs at 3.59 Å, half at 4.31 Å and all at 6.96 Å", "energy_meV_per_magnetic_atom": 104}]}, "ground_state": {"method": "r²SCAN", "program": "dft", "energy_above_hull_meV_per_atom": 66}, "notes_on_the_results": {"notes": ["By their coarse meshes of k-points, the list's energies can be several meV off.", "The polarisation is averaged over about 0.1 eV, and is negative since it favours the minority spin.", "This is the lowest state found from ten collinear starts. The list's distances and energies, per Co, are from rougher runs with fewer k-points, on the structure relaxed from parallel spins. With the two compared states relaxed and with the full k-points, the best other state (spins opposed in all of the pairs at 3.59 Å, half at 4.31 Å and none at 6.96 Å) lies 65 meV per Co higher. The list leaves out further states, from +110 up.", "The best other state, which lay at +119 meV per Co in the rougher runs, has relaxed into a structure that differs from the ground state's by a strain of up to 4.9%. A start with parallel spins that is relaxed from there reaches no clearly lower form."]}}